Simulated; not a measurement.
{"formula": "Ba5P8", "space_group": "C2/m", "property": "band gap under pressure", "method": {"name": "r²SCAN+rVV10, from cells of slightly less and more volume with the shape and atoms relaxed, at 0 K", "program": "dft", "known_error": "In our tests of r²SCAN on nine mostly stiff crystals without moments, the gap's dE/d ln V was on average 1.0 eV from the measured one and its dE/dP 7 meV per GPa, though a soft crystal's error per GPa can be many times that."}, "caution": "The crystal's structure or ground state is in some doubt; see the notes after the results.", "values": {"gap_slope_with_pressure_meV_per_GPa": 61.5, "gap_slope_with_log_volume_eV": -2.65, "least_direct_gap_slope_with_log_volume_eV": 1.98, "hydrostatic_bulk_modulus_GPa": 43.0}, "structure": {"cell": {"a": 7.588, "b": 12.985, "c": 8.203, "beta": 108.06}, "sites": [["Ba", "2a", 0, 0, 0], ["Ba", "4g", 0, 0.3225, 0], ["Ba", "4h", 0, 0.1645, 0.5], ["P", "4i", 0.3016, 0, 0.7364], ["P", "4i", 0.4481, 0, 0.3416], ["P", "8j", 0.216, 0.359, 0.7292]], "relaxed_in": "r²SCAN+rVV10", "starting_structure": "a guess, made by putting other elements into another crystal's structure, and relaxing or resizing it with learned potentials"}, "ground_state": {"method": "r²SCAN+rVV10", "program": "dft", "energy_above_hull_meV_per_atom": 89, "band_gap_eV": 1.05, "magnetic_order": "none"}, "notes_on_the_results": {"notes": ["With 2% less and more volume (steps of 0.02 in ln V), and the shape and atoms relaxed, the pressure changes by +0.90 and −0.82 GPa, which is a bulk modulus of 43.0 GPa. Each 1% of volume changes a by 0.32%, b by 0.33% and c by 0.37%, and the angles too.", "The r²SCAN+rVV10 gap changes by +51 meV when squeezed and by −54 meV when stretched, so dE/d ln V is −2.65 eV and dE/dP is 61.5 meV per GPa.", "The least direct gap changes by −41 meV when squeezed and by +38 meV when stretched, so its dE/d ln V is 1.98 eV and its dE/dP is −46.1 meV per GPa.", "The remaining notes are on the crystal's structure and ground state.", "At its size, the gap in r²SCAN+rVV10 is typically 20 to 40% too narrow, by our tests, and can be under half the real one."]}, "run_times": {"this_property": ["r²SCAN+rVV10 relaxation in a fixed cell, 7 runs (13 atoms, 96 k-points): from 11 s (2 steps) to 31 s (5 steps) on 16 vCPUs (Intel Xeon), summing to 2.5 min.", "r²SCAN+rVV10 single point with band energies, 3 runs (13 atoms, 3×3×3 k-mesh): from 7 s (bands at 45 k-points) to 9 s (bands at 37 k-points) on 16 vCPUs (Intel Xeon), summing to 24 s.", "Together these used 47 vCPU-minutes."]}}